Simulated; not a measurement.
{"formula": "AgAlSiSe4", "space_group": "I-4", "property": "second-order optical susceptibility", "method": {"name": "r²SCAN perturbation theory to third order, for the electrons at low frequency with the ions held, on the structure from r²SCAN+rVV10", "program": "The DFT code, with our own scripts for the figures over directions", "known_error": "In our tests on 17 crystals with gaps over 1.5 eV in r²SCAN, a main entry was typically 15% from the one measured with infrared light and at worst 3 times it, in NaNO₂, and small entries were far rougher."}, "notes": ["The response has local fields but no excitons, and keeps r²SCAN's own gap, which is about 2.5 eV on its k-mesh, though a mesh can miss the band edges.", "d is half of χ⁽²⁾, in Voigt's notation with x, y and z along a, b and c. Symmetry, and Kleinman's at low frequency, gives the entries that aren't listed, and all change sign in the inverted crystal.", "A powder's d is Kurtz and Perry's root mean square over orientations, which ignores phase matching. The largest d is a size, without its sign.", "Miller's ratio is the powder's d over the cube of the mean linear susceptibility.", "The remaining notes are on the crystal's structure and ground state.", "r²SCAN+rVV10 puts Cu's and Ag's filled d levels too high, so such a compound's gap is typically 0.6 to 1.1 eV too narrow, and can close."], "structure": {"cell": {"a": 5.766, "c": 10.184}, "sites": [["Ag", "2a", 0, 0, 0], ["Al", "2c", 0, 0.5, 0.25], ["Si", "2b", 0, 0, 0.5], ["Se", "8g", 0.2166, 0.2304, 0.6354]], "relaxed_in": "r²SCAN+rVV10", "starting_structure": "a guess, made by putting other elements into a structure that a learned potential had relaxed, and scaling its cell"}, "values": {"powder_d_pm_per_V": 16.5, "largest_d_with_pump_and_harmonic_polarised_alike_pm_per_V": 22.5, "light_polarised_for_that_d": "at θ = 55° from z and φ = −42° from x", "d_pm_per_V": {"d14": 19.4, "d31": -1.73}, "refractive_indices_for_light_polarised": {"across c": 2.536, "along c": 2.49}, "miller_ratio_pm_per_V": 0.107}, "ground_state": {"method": "r²SCAN+rVV10", "program": "dft", "energy_above_hull_meV_per_atom": 0, "magnetic_order": "none"}, "run_times": {"this_property": ["r²SCAN DFPT Raman tensors and χ⁽²⁾ with their ground state (7 atoms, 4×4×4 k-mesh, 7×7×7 k-mesh for the density and further k-points of its own for the field's response): 2.2 min on 16 vCPUs (AMD EPYC)."]}}